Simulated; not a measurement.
{"formula": "TiRhP", "space_group": "Pnma", "property": "band gap", "method": {"name": "HSE06, without phonons or spin–orbit coupling", "program": "dft", "known_error": "In our tests HSE06 closed several narrow gaps, of up to 0.3 eV, and an optical one of 0.75 eV. A zero can also be false where the real crystal has a lower symmetry."}, "caution": "The crystal's structure or ground state is in some doubt; see the notes after the results.", "structure": {"cell": {"a": 6.232, "b": 3.674, "c": 7.164}, "sites": [["Ti", "4c", 0.0287, 0.25, 0.1756], ["Rh", "4c", 0.1455, 0.25, 0.5645], ["P", "4c", 0.255, 0.25, 0.8762]], "relaxed_in": "r²SCAN", "starting_structure": "a calculated one, made by putting other elements into a structure from the Materials Project or the Crystallography Open Database and relaxing it with the learned potential PET-OMat"}, "values": {"band_gap_eV": 0.0}, "ground_state": {"method": "r²SCAN", "program": "dft", "energy_above_hull_meV_per_atom": 0, "band_gap_eV": 0.0, "magnetic_order": "none"}, "notes_on_the_results": {"notes": ["The valence and conduction bands overlap, by at least 0.22 eV.", "The remaining notes are on the crystal's structure and ground state.", "The ground state's bands, in r²SCAN, touch or overlap only slightly, and that functional can close a real gap."]}, "run_times": {"this_property": ["HSE06 single point with band energies (12 atoms, 108 k-points, bands at 10 k-points): 35 s on 16 vCPUs (AMD EPYC)."]}}